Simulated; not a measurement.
{"defect": "Al in place of N", "stack": "monoclinic HfO₂(010) between TiN(001) electrodes with 7.5 more O per nm²", "series": ["The electrode's outermost N site at interface 1, in a stack of monoclinic HfO₂(010) between TiN(001) electrodes with 7.5 more O per nm², by what takes it", "Al in place of N, in a stack of monoclinic HfO₂(010) between TiN(001) electrodes with 7.5 more O per nm², by its depth"], "model": "The clean cell has 304 atoms and an area of 107 Å², with sides of 10.6 and 10.7 Å. It repeats the electrode and the oxide with no vacuum, so it's a shorted capacitor with two interfaces, whose outer planes of metal are 21.9 Å apart. The electrode is 5 atomic planes of rock-salt TiN(001). It's strained by +2.5% and −3.0% in the plane, to fit the oxide, which has r²SCAN's lattice. The oxide has 8 O atoms beyond its formula for each interface. From interface 1 to 2, its planes of 8 cations have 16, 16, 16, 16, 16, 16, 16 and 16 O atoms before, between and after them. The learned potential PET-MAD annealed its faces from 2200 K, with springs that kept the electrode whole and the layers from mixing. r²SCAN took the lowest of 3 such stacks, tried 14 local disturbances on it (none of the last round lowered it by over 0.06 eV), and relaxed its atoms and period. It is one model, and a real interface has many structures.", "method": "Plane-wave PAW DFT, with waves that fade out about a cutoff of 510 eV and end at 561, a shifted 2×2×1 k-mesh and 0.2 eV of Gaussian smearing, extrapolated to none. The meta-GGA r²SCAN relaxed all the atoms. The screened hybrid HSE06, the meta-GGA LAK and the GGA PBEsol are single points on its structures. Each functional's last run had a search for lower electronic states, and a free spin unless a note says otherwise. A hybrid gives the oxide the widest gap of these, and is the least suited to the metal. The learned potential PET-MAD relaxed 32 starts at this site. r²SCAN relaxed 3 of the resulting forms. Before r²SCAN's lowest form was chosen, another learned potential relaxed 64 distortions of the best so far, and r²SCAN relaxed 2 of the new forms that it gave. The lattice is the clean stack's. Every formation energy includes r²SCAN's step to a 4×4×1 mesh, which is −0.02 eV. The oxide's band edges are its bulk's in the same functional, lined up by the potential at its inner atoms. The cell is neutral, so any charge on the defect comes from the electrodes, whose Fermi level sets it. Every value is for this cell's 9.4 × 10¹³ defects per cm², with no correction to a lone defect. Inside the oxide that density favours smaller charges, lowers a positive defect's levels and raises a negative one's. No value has vibrations or temperature.", "known_errors": "Against 10 measured barriers for electrons, in stacks with stoichiometric interfaces, HSE06 was 1.34 eV off on average (42% of their size), mostly too low. That failed our check, as it did no better between like cases than predicting no change. Against 8 measured barriers for electrons, in stacks with oxidised interfaces, HSE06 was 0.80 eV off on average (25% of their size), mostly too low. That failed our check, as it did no better between like cases than predicting no change. A defect's shift of the barrier had the measured sign in 9 of 9 cases in HSE06, as a median over sites, though 7 of those medians were under 0.1 eV. No formation energy or size of a shift was checked. Where this model's barriers differ from a real gate's, a defect inside the oxide can take another charge there, and its energy differs by about its charge times that. In r²SCAN, doubling the cell's area (at one k-point) lowered the formation energies of charged defects inside the oxide by 0.07 to 0.21 eV in HfO₂ (four cases, averaging 3.5% of their mean size) and by 0.4 to 0.5 eV in SiO₂ (three, 23%). It moved two in amorphous Al₂O₃ by −0.1 and +0.7 eV, the second of which had rebuilt the small cell's glass, and two at an interface by up to 0.06 eV. A harder search, from other random starts, agreed within 0.02 eV in 22 of 23 sampled cases, and lowered one O vacancy in a glass by 1.4 eV (23%). Both used only PET-MAD. Further starts from another learned potential lowered 5 of 50 cases by over 0.1 eV, by a median of 0.4 eV (19%) and up to 4.8, and the method says whether this case had those. No search annealed, so a lower form can still be missed, above all in a glass.", "notes": ["In r²SCAN N99 has left its own site and taken the N's, so the values include that move.", "In r²SCAN O291 has left its site, 1.6 Å from the electrode's outer plane at interface 1, for a place 2.6 Å away and in the electrode's outer plane at interface 1. So the values are of the defect together with that rearrangement.", "In r²SCAN the bonding also changed over 5 Å from the defect (Ti103–O290, O127–Hf131, O128–Hf131 and O121–Hf133), which is particular to this model, and the bands' shifts include that dipole. Atoms there moved by up to 1.5 Å, so in another cell the energy could differ by half an eV or more."], "conventions": "A formation energy exchanges atoms with fcc Al and N₂ molecules. A solid element has its r²SCAN structure and no spin, and a hybrid's energy for a metal is a doubtful zero. Edges and peaks count from the Fermi level, and the near atoms' places from the defect, with z rising through the oxide from interface 1 to 2. The barrier runs from the Fermi level to the oxide's conduction edge. The bands' shift fades towards a far electrode because the two are shorted. The barrier's shift follows that of the bands back to the nearer interface, and a positive one raises the electrode's effective work function.", "the_site_in_the_clean_stack_in_r²SCAN": [{"atom": "N106", "bonds_angstrom": ["Ti 2.04", "Ti 2.08", "Ti 2.13", "Ti 2.20", "Ti 2.41"], "bader_charge": -1.6}], "electron_barrier_of_the_clean_interface_eV": {"HSE06": 2.23, "LAK": 2.04, "r²SCAN": 1.93, "PBEsol": 1.67}, "agreement_of_the_functionals": {"formation_energy": "the same sign in all, with a spread of 1.34 eV, or 51% of its mean size", "shift_of_the_barrier": "the same sign in all, with a spread of 0.05 eV, or 19% of its mean size"}, "relaxed_structure": {"r²SCAN": {"bonds_angstrom": {"Al305": {"O126": 1.85, "N99": 1.95, "N107": 2.03, "N102": 2.13, "N88": 2.24, "N116": 2.28}}, "new_bonds_between_host_atoms_angstrom": {"Ti84–O291": 2.0, "N89–Ti119": 2.06, "Ti91–N99": 2.04, "N99–Ti105": 2.11, "Ti103–O290": 2.21, "Ti103–O296": 2.18, "Ti110–O291": 2.1, "Ti111–O121": 2.0, "Ti111–O291": 2.01, "Ti118–O140": 2.51, "Ti118–O289": 1.87, "O127–Hf131": 2.07, "O128–Hf131": 2.2, "Hf135–O293": 2.13, "Hf136–O295": 2.55}, "broken_bonds_angstrom": {"Ti84–N99": 3.7, "N99–Ti120": 4.83, "N102–Ti118": 3.43, "Ti103–O291": 3.5, "N107–Ti118": 3.55, "Ti114–O128": 3.85, "Ti119–O124": 3.14, "Ti119–O127": 3.39, "O121–Hf133": 2.95, "O126–Hf134": 3.44, "Hf129–O145": 3.31, "Hf131–O291": 3.45}, "largest_move_of_a_host_atom_angstrom": {"within 5 Å": 2.86, "beyond": 1.46}, "near_atoms_angstrom": {"Al305": [0.0, 0.0, 0.0], "O126": [-0.06, -0.36, 1.81], "N99": [0.4, 1.9, -0.2], "N107": [-2.02, 0.14, -0.11], "N102": [2.03, -0.59, -0.26], "N88": [0.03, -0.19, -2.23], "N116": [-0.28, -2.25, -0.24], "Ti105": [2.45, 1.43, -0.07], "Ti118": [-0.21, -2.36, 1.64], "Ti91": [0.34, 1.91, -2.24], "Ti92": [-2.04, 0.24, -2.18], "Ti119": [-2.4, -0.17], "Ti87": [2.1, -0.57, -2.34], "Ti114": [1.81, -2.62, -0.37], "Ti95": [-0.3, -2.26, -2.32], "Hf130": [-1.77, 0.15, 2.86], "Ti111": [-2.0, 2.68, 0.44]}}}, "other_minima_without_the_electronic_search": {"r²SCAN": [{"eV_higher": 0.26, "bonded_to": "five N and one O"}, {"eV_higher": 1.25, "bonded_to": "four N and two O"}, {"eV_higher": 2.45, "bonded_to": "three O, two N and one Ti"}]}, "electrons": {"HSE06": {"oxide_edges_nearest_the_defect_in_the_clean_stack_eV": {"valence": -3.45, "conduction": 2.23}, "bader_charges": {"Al305": 2.53, "O126": -1.48, "N99": -1.85, "N107": -1.85, "N102": -1.8, "N88": -1.9, "N116": -1.79}, "their_changes_from_the_clean_stack": {"O126": -0.2, "N99": -0.27, "N107": -0.19, "N102": -0.15, "N88": -0.15, "N116": -0.16}, "spin_on_the_near_atoms_muB": 0.06, "shift_of_the_oxide's_bands_eV_by_distance_from_that_interface": {"5 Å": -0.34, "8 Å": -0.22, "11 Å": -0.19, "14 Å": -0.15, "17 Å": -0.11}}, "LAK": {"oxide_edges_nearest_the_defect_in_the_clean_stack_eV": {"valence": -2.76, "conduction": 2.04}, "bader_charges": {"Al305": 2.55, "O126": -1.48, "N99": -1.86, "N107": -1.86, "N102": -1.82, "N88": -1.92, "N116": -1.81}, "their_changes_from_the_clean_stack": {"O126": -0.2, "N99": -0.28, "N107": -0.21, "N102": -0.16, "N88": -0.15, "N116": -0.18}, "spin_on_the_near_atoms_muB": 0.0, "shift_of_the_oxide's_bands_eV_by_distance_from_that_interface": {"5 Å": -0.31, "8 Å": -0.2, "11 Å": -0.16, "14 Å": -0.13, "17 Å": -0.08}}, "r²SCAN": {"oxide_edges_nearest_the_defect_in_the_clean_stack_eV": {"valence": -2.65, "conduction": 1.93}, "bader_charges": {"Al305": 2.54, "O126": -1.46, "N99": -1.81, "N107": -1.81, "N102": -1.76, "N88": -1.87, "N116": -1.76}, "their_changes_from_the_clean_stack": {"O126": -0.21, "N99": -0.29, "N107": -0.21, "N102": -0.16, "N88": -0.15, "N116": -0.18}, "spin_on_the_near_atoms_muB": 0.0, "shift_of_the_oxide's_bands_eV_by_distance_from_that_interface": {"5 Å": -0.3, "8 Å": -0.19, "11 Å": -0.16, "14 Å": -0.12, "17 Å": -0.08}}, "PBEsol": {"oxide_edges_nearest_the_defect_in_the_clean_stack_eV": {"valence": -2.3, "conduction": 1.67}, "bader_charges": {"Al305": 2.47, "O126": -1.41, "N99": -1.73, "N107": -1.73, "N102": -1.68, "N88": -1.77, "N116": -1.67}, "their_changes_from_the_clean_stack": {"O126": -0.21, "N99": -0.28, "N107": -0.21, "N102": -0.16, "N88": -0.15, "N116": -0.17}, "spin_on_the_near_atoms_muB": 0.0, "shift_of_the_oxide's_bands_eV_by_distance_from_that_interface": {"5 Å": -0.27, "8 Å": -0.18, "11 Å": -0.15, "14 Å": -0.12, "17 Å": -0.08}}}, "run_times": ["search of the defect's forms with the learned potential PET-MAD (304 atoms): 656 s on 16 vCPUs (AMD EPYC).", "relaxation with r²SCAN, 7 runs (304 atoms): 142 to 1,949 s each on 16 vCPUs (AMD EPYC, Intel Xeon).", "single point with r²SCAN, 4 runs (304 atoms): 328 to 1,592 s each on 32 vCPUs (AMD EPYC).", "relaxations with a learned potential, and not DFT (304 atoms): 17 s on one shared H100.", "single point with HSE06, 2 runs (304 atoms): 545 to 665 s each on one H200.", "single point with LAK, 2 runs (304 atoms): 719 to 1,544 s each on 32 vCPUs (AMD EPYC).", "single point with PBEsol, 2 runs (304 atoms): 434 to 1,114 s each on 32 vCPUs (AMD EPYC)."]}